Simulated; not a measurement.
{"formula": "Li4FeRhO6", "space_group": "C2", "property": "magnetic ground state among collinear orders", "method": {"name": "r²SCAN+U (U = 2.5 eV on Fe)", "program": "dft", "known_error": "On oxides and halides with a U in our tests, it told rightly whether a magnet has a net moment or is an antiferromagnet in 158 of 184, missed measured ordered moments by 0.3 μB on average, and gave an order to 10 of 11 that really have none. Its competing phases and elements may have used any of our builds. Put on one zero, their energies agreed within 0.13 meV per atom in nine of ten, but about one magnetic run in fifty ended in another state."}, "notes": ["The moments are spins alone, and a site's is that within a sphere whose radius is about 0.4 of its atom's shortest bond. That holds only a third to three quarters of a 4d or 5d ion's spin.", "A label such as O3 counts that element's sites, in the structure's order.", "The polarisation is averaged over about 0.1 eV."], "caution": "Some of these results are doubtful; see the notes after them.", "values": {"magnetic_order": "ferrimagnetic", "kind_of_order_is_decided_in_this_method": true, "net_moment_μB_per_formula_unit": 3.0, "magnetisation_T": 0.33, "site_moments_μB": {"Fe": 3.76, "Rh": -0.73, "O3": -0.03}, "spin_polarisation_at_fermi_level_percent": 100, "whole_band_gap_of_the_insulating_spin_eV": 2.41, "list_of_orders": [{"order": "the ground state's order (spins opposed in all of the Fe–Rh pairs at 2.90 Å, all at 2.95 Å and none of the Fe–Fe pairs at 5.06 Å)", "energy_meV_per_magnetic_atom": -49}, {"order": "spins opposed in all of the Fe–Rh pairs at 2.90 Å, all at 2.95 Å and half of the Fe–Fe pairs at 5.06 Å", "energy_meV_per_magnetic_atom": -48}, {"order": "spins opposed in none of the Fe–Rh pairs at 2.90 Å, all at 2.95 Å and half of the Fe–Fe pairs at 5.06 Å", "energy_meV_per_magnetic_atom": -40}, {"order": "parallel spins (0.9 μB on Rh)", "energy_meV_per_magnetic_atom": 0}]}, "structure": {"cell": {"a": 5.061, "b": 8.757, "c": 5.037, "beta": 109.72}, "sites": [["Li", "2a", 0, 0, 0], ["Li", "2a", 0, 0.3226, 0], ["Li", "2a", 0, 0.6598, 0], ["Li", "2b", 0, 0.1613, 0.5], ["Fe", "2b", 0, 0.828, 0.5], ["Rh", "2b", 0, 0.4943, 0.5], ["O", "4c", 0.2285, 0.661, 0.734], ["O", "4c", 0.2484, 0.8362, 0.2693], ["O", "4c", 0.2471, 0.4868, 0.2691]], "relaxed_in": "r²SCAN+U (U = 2.5 eV on Fe)", "starting_structure": "a calculated one from the Open Quantum Materials Database"}, "ground_state": {"method": "r²SCAN+U", "program": "dft", "energy_above_hull_meV_per_atom": 5}, "notes_on_the_results": {"notes": ["By their coarse meshes of k-points, the list's energies can be several meV off.", "Spins are opposed in all of the Fe–Rh pairs at 2.92 Å.", "This is the lowest state found from 13 collinear starts. The list's distances and energies, per Fe or Rh atom, are from rougher runs with fewer k-points, on the structure relaxed from parallel spins. With the two compared states relaxed and with the full k-points, this state lies 90 meV per Fe or Rh atom below parallel spins. The list leaves out further states, from −38 up.", "The electrons with a U may settle in several states, and this is the lowest that a search found in this cell.", "It is a half-metal, with its gap in the minority spin.", "The crystal comes out as a metal with its U, which suits insulators: a U favours moments, and an order of charges or orbitals that would open a gap can be missed.", "The ground state leaves out spin–orbit coupling, which is strong on Rh, and can change or remove the moments, and with them the order and any gap."]}}